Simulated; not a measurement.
{"formula": "Cs2ZrBr5Cl", "space_group": "I4mm", "property": "Bader charges", "method": {"name": "r²SCAN+rVV10, with Bader's analysis of the density", "program": "our DFT code", "known_error": "In our tests on over 100 crystals, our DFT code's and VASP's mean charges of an element differed by 0.01 e in the median, and by about 0.3 e at most, in perchlorates, where our DFT code's match a calculation with all the electrons."}, "notes": ["A Bader charge is not an oxidation state: in a salt it's usually smaller, and in an alloy it also counts how the atoms share the space.", "Our own script averages the atoms' charges, and gives any maximum of the density on a bond between two like atoms of a non-metal or metalloid to those atoms.", "The remaining notes are on the crystal's structure and ground state.", "The gap of a halide in r²SCAN+rVV10 is typically 25 to 35% too narrow, by our tests."], "values": {"mean_charges_e": {"Cs": 0.86, "Zr": 2.31, "Br": -0.67, "Cl": -0.7}, "mean_basin_volumes_Å3": {"Cs": 37.2, "Zr": 12.4, "Br": 37.5, "Cl": 33.2}}, "structure": {"cell": {"a": 7.586, "c": 10.707}, "sites": [["Cs", "4b", 0, 0.5, 0], ["Zr", "2a", 0, 0, 0.2479], ["Br", "2a", 0, 0, 0.4944], ["Br", "8c", 0.2456, 0.2456, 0.2503], ["Cl", "2a", 0, 0, 0.0181]], "relaxed_in": "r²SCAN+rVV10", "starting_structure": "a calculated one from the Alexandria database"}, "ground_state": {"method": "r²SCAN+rVV10", "program": "our DFT code", "energy_above_hull_meV_per_atom": 2, "magnetic_order": "none"}, "run_times": {"this_property": ["Our DFT code, r²SCAN+rVV10 single point with Bader charges (9 atoms, 5×5×5 k-mesh): 16 s on 4 vCPUs (AMD EPYC)."]}}